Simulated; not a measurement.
{"series": "Exchange of NEt2 in M(NEt2)3 with NH3, in the gas", "what_changes": "the central atom, M", "about": "These values are gathered from the members' own records, and the series may have further members that aren't given here. A pair of members is compared in the methods that have both. The methods disagree on it if two put it in opposite orders, each by more than any stated margin, and it's otherwise too close to tell if one is within that margin. Signs are counted likewise. A percentage is null where the mean size is within the margin. Agreement between methods doesn't show that they're right.", "quantities": [{"quantity": "the reaction's enthalpy at 298 K, in kJ/mol", "methods_and_checks": ["Single points, in Gaussian bases, on PBE0-D3(BJ) structures, with shared vibrational and spin–orbit terms. CCSD(T) is in a triple-zeta basis, with MP2's correction to quadruple zeta. A member may never have been made. The check that follows covers only the members that are marked as within it. On 30 measured exchange enthalpies (nearly all the mean, per ligand, of replacing all of a centre's halides, methyls or hydrides with HF or water), ωB97M-V is off by a mean of 5 kJ/mol (11%), and passes the marks that were set beforehand."], "members": [{"member": "Y(NEt2)3", "ωB97M-V": 9.5, "PBE0-D3(BJ)": 11.3, "r²SCAN-D4": 11.8, "ωB97M(2)": 9.4, "CCSD(T)": 12.0}, {"member": "La(NEt2)3", "ωB97M-V": 4.0, "PBE0-D3(BJ)": 6.5, "r²SCAN-D4": 6.0, "ωB97M(2)": 6.0, "CCSD(T)": 8.2}, {"member": "B(NEt2)3", "ωB97M-V": -1.5, "PBE0-D3(BJ)": -4.5, "r²SCAN-D4": -3.3, "ωB97M(2)": -0.9, "CCSD(T)": 0.3}, {"member": "Al(NEt2)3", "ωB97M-V": -4.3, "PBE0-D3(BJ)": -5.8, "r²SCAN-D4": -6.6, "ωB97M(2)": -4.1, "CCSD(T)": -2.6}, {"member": "Ga(NEt2)3", "ωB97M-V": -3.3, "PBE0-D3(BJ)": -4.8, "r²SCAN-D4": -4.0, "ωB97M(2)": -4.4, "CCSD(T)": -3.9}, {"member": "In(NEt2)3", "ωB97M-V": -0.8, "PBE0-D3(BJ)": -1.0, "r²SCAN-D4": -3.3, "ωB97M(2)": -0.4, "CCSD(T)": 1.4}, {"member": "P(NEt2)3", "ωB97M-V": 8.6, "PBE0-D3(BJ)": 4.5, "r²SCAN-D4": 3.9, "ωB97M(2)": 8.7, "CCSD(T)": 9.7}, {"member": "As(NEt2)3", "ωB97M-V": 5.9, "PBE0-D3(BJ)": 2.6, "r²SCAN-D4": 1.4, "ωB97M(2)": 6.2, "CCSD(T)": 7.8}, {"member": "Sb(NEt2)3", "ωB97M-V": 1.9, "PBE0-D3(BJ)": 0.8, "r²SCAN-D4": -1.5, "ωB97M(2)": 2.8, "CCSD(T)": 4.2}, {"member": "Bi(NEt2)3", "ωB97M-V": 4.2, "PBE0-D3(BJ)": 3.2, "r²SCAN-D4": 1.8, "ωB97M(2)": 6.7}], "agreement": {"margin": 4.0, "all methods": {"on_each_member's_sign": {"agree": 1, "disagree": 0, "too_close_to_tell": 9}, "on_each_pair's_order": {"agree": 21, "disagree": 0, "too_close_to_tell": 24}}, "PBE0-D3(BJ) against ωB97M-V": {"on_each_member's_sign": {"agree": 3, "disagree": 0, "too_close_to_tell": 7}, "on_each_pair's_order": {"agree": 24, "disagree": 0, "too_close_to_tell": 21}, "mean_difference": -1.14, "mean_absolute_difference_as_percent_of_the_mean_size": 45.5, "mean_absolute_difference_in_changes_between_members_as_percent_of_their_mean_size": 42.4}, "r²SCAN-D4 against ωB97M-V": {"on_each_member's_sign": {"agree": 2, "disagree": 0, "too_close_to_tell": 8}, "on_each_pair's_order": {"agree": 25, "disagree": 0, "too_close_to_tell": 20}, "mean_difference": -1.8, "mean_absolute_difference_as_percent_of_the_mean_size": 60.5, "mean_absolute_difference_in_changes_between_members_as_percent_of_their_mean_size": 47.5}, "ωB97M(2) against ωB97M-V": {"on_each_member's_sign": {"agree": 5, "disagree": 0, "too_close_to_tell": 5}, "on_each_pair's_order": {"agree": 24, "disagree": 0, "too_close_to_tell": 21}, "mean_difference": 0.58, "mean_absolute_difference_as_percent_of_the_mean_size": 18.6, "mean_absolute_difference_in_changes_between_members_as_percent_of_their_mean_size": 20.0}, "CCSD(T) against ωB97M-V": {"on_each_member's_sign": {"agree": 3, "disagree": 0, "too_close_to_tell": 6}, "on_each_pair's_order": {"agree": 20, "disagree": 0, "too_close_to_tell": 16}, "mean_difference": 1.9, "mean_absolute_difference_as_percent_of_the_mean_size": 46.0, "mean_absolute_difference_in_changes_between_members_as_percent_of_their_mean_size": 22.6}}}, {"quantity": "the saddle point's enthalpy over the separate reactants at 298 K, in kJ/mol", "methods_and_checks": ["Single points, in Gaussian bases, on PBE0-D3(BJ) structures, with shared vibrational and spin–orbit terms. CCSD(T) is in a triple-zeta basis, with MP2's correction to quadruple zeta. A member may never have been made. The check that follows covers only the members that are marked as within it. A check on 9 measured activation energies (of β-hydride elimination from alkyls of B, Al and Ga, and of the decay of SiH4, Si2H6 and GeH4) missed its marks, as only 5 gave a saddle in PBE0. With ωB97M-V added for such saddles, 9 of the same cases give one, and ωB97M-V is off by a mean of 10 kJ/mol (6.3%), and most on Si2H6, whose saddle lies under its products. Its changes between like molecules are 83% off, and too few are clear for a verdict. Any complex of the two reactants isn't calculated here. Where a Lewis acid meets a base such as NH3 or H2O, the barrier from their complex can be higher by 100 kJ/mol or more."], "members": [{"member": "Y(NEt2)3", "note": "The saddle lies below the separate reactants, which first bind to each other. In enthalpy the saddle lies below the separate products, so parting those takes more than this barrier.", "ωB97M-V": -52.0, "PBE0-D3(BJ)": -59.6, "r²SCAN-D4": -58.3, "ωB97M(2)": -51.9}, {"member": "La(NEt2)3", "note": "The saddle lies below the separate reactants, which first bind to each other. In enthalpy the saddle lies below the separate products, so parting those takes more than this barrier.", "ωB97M-V": -39.3, "PBE0-D3(BJ)": -47.7, "r²SCAN-D4": -43.5, "ωB97M(2)": -39.1}, {"member": "B(NEt2)3", "ωB97M-V": 119.7, "PBE0-D3(BJ)": 112.0, "r²SCAN-D4": 112.2, "ωB97M(2)": 123.7}, {"member": "Al(NEt2)3", "note": "The saddle lies below the separate reactants, which first bind to each other. In enthalpy the saddle lies below the separate products, so parting those takes more than this barrier.", "ωB97M-V": -30.0, "PBE0-D3(BJ)": -41.2, "r²SCAN-D4": -43.0, "ωB97M(2)": -27.0}, {"member": "Ga(NEt2)3", "note": "The saddle lies below the separate reactants, which first bind to each other. In enthalpy the saddle lies below the separate products, so parting those takes more than this barrier.", "ωB97M-V": -5.4, "PBE0-D3(BJ)": -15.2, "r²SCAN-D4": -16.8, "ωB97M(2)": -3.3}, {"member": "In(NEt2)3", "note": "The saddle lies below the separate reactants, which first bind to each other. In enthalpy the saddle lies below the separate products, so parting those takes more than this barrier.", "ωB97M-V": -26.3, "PBE0-D3(BJ)": -33.4, "r²SCAN-D4": -36.3, "ωB97M(2)": -24.2}, {"member": "P(NEt2)3", "ωB97M-V": 210.3, "PBE0-D3(BJ)": 205.7, "r²SCAN-D4": 193.4, "ωB97M(2)": 212.9}, {"member": "As(NEt2)3", "ωB97M-V": 133.5, "PBE0-D3(BJ)": 122.3, "r²SCAN-D4": 114.3, "ωB97M(2)": 135.1}, {"member": "Sb(NEt2)3", "ωB97M-V": 77.6, "PBE0-D3(BJ)": 64.8, "r²SCAN-D4": 59.1, "ωB97M(2)": 79.0}, {"member": "Bi(NEt2)3", "ωB97M-V": 57.9, "PBE0-D3(BJ)": 45.0, "r²SCAN-D4": 39.5, "ωB97M(2)": 59.3}], "agreement": {"margin": 4.0, "all methods": {"on_each_member's_sign": {"agree": 9, "disagree": 0, "too_close_to_tell": 1}, "on_each_pair's_order": {"agree": 42, "disagree": 0, "too_close_to_tell": 3}}, "PBE0-D3(BJ) against ωB97M-V": {"on_each_member's_sign": {"agree": 10, "disagree": 0}, "on_each_pair's_order": {"agree": 44, "disagree": 0, "too_close_to_tell": 1}, "mean_difference": -9.33, "mean_absolute_difference_as_percent_of_the_mean_size": 12.4, "mean_absolute_difference_in_changes_between_members_as_percent_of_their_mean_size": 3.1}, "r²SCAN-D4 against ωB97M-V": {"on_each_member's_sign": {"agree": 10, "disagree": 0}, "on_each_pair's_order": {"agree": 42, "disagree": 0, "too_close_to_tell": 3}, "mean_difference": -12.5, "mean_absolute_difference_as_percent_of_the_mean_size": 16.7, "mean_absolute_difference_in_changes_between_members_as_percent_of_their_mean_size": 6.3}, "ωB97M(2) against ωB97M-V": {"on_each_member's_sign": {"agree": 9, "disagree": 0, "too_close_to_tell": 1}, "on_each_pair's_order": {"agree": 44, "disagree": 0, "too_close_to_tell": 1}, "mean_difference": 1.85, "mean_absolute_difference_as_percent_of_the_mean_size": 2.5, "mean_absolute_difference_in_changes_between_members_as_percent_of_their_mean_size": 1.3}}}]}